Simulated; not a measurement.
{"formula": "Sc6Zn2CN", "space_group": "Fm-3m", "property": "orbital make-up of the electronic states", "method": {"name": "r²SCAN, with Löwdin's projections of the states", "program": "our DFT code", "known_error": "In our tests on 61 crystals, our DFT code and VASP agreed within 0.05 eV on a centre and 1 point on a share nine times in ten, but another choice of orbitals often changes a share by 10 to 60% of itself, and typically moves a centre by 0.1 eV, or by 0.3 for an early metal's d and 0.7 for a metal's p."}, "notes": ["Our DFT code projects the states on free atoms' orbitals, made orthogonal by Löwdin's method, and our own script averages over energy, so counts and shares are approximate.", "A shell's centre is the mean energy of the middle 80% of its filled states, over all its element's atoms, and its marks are the means around their 10% and 90% points. Its count includes its share of the bonds, so a formally empty shell has one too.", "What a shell has below the lowest energy that is counted, as in the 2s bands of N, O and F, is left out, so its count can be short.", "In our tests against measurement (in arXiv:1505.05245 and arXiv:2007.11150), r²SCAN put the d states of Zn and Cd 1.6 to 3.2 eV too high.", "Energies are from the Fermi level, and states are counted down to −12 eV, or −17 for Zn 3d. A shell may have gaps between its marks, so its centre is a mean and needn't be a level. Weight in a distant band can pull a mark far out, and the centre too.", "Densities of states are of both spins, and are converged to about 5%, except beside narrow peaks and in dips. Those at the Fermi level are averaged over about 0.1 eV, so beside a steep edge they take in its tail.", "The rest of the states lies in shells that aren't named, such as most elements' outer s, or in no orbital, as between the atoms. Most metals' empty p shells aren't projected on, so their neighbours' counts and shares take in part of that weight.", "The d shell of Sc is wide enough to take in part of the neighbours' states, so its weight in the filled states and at the Fermi level can be too high."], "caution": "The crystal's structure or ground state is in some doubt; see the notes after the results.", "structure": {"cell": {"a": 8.882}, "sites": [["Sc", "24e", 0.2506, 0, 0], ["Zn", "8c", 0.25, 0.25, 0.25], ["C", "4a", 0, 0, 0], ["N", "4b", 0.5, 0.5, 0.5]], "relaxed_in": "r²SCAN", "starting_structure": "a calculated one from the Alexandria database"}, "values": {"filled_shells": {"Sc 3d": {"electrons_per_atom": 1.8, "centre_eV": -1.62, "lower_mark_eV": -4.8, "upper_mark_eV": -0.2}, "Zn 3d": {"electrons_per_atom": 9.9, "centre_eV": -6.46, "lower_mark_eV": -6.5, "upper_mark_eV": -6.4}, "C 2p": {"electrons_per_atom": 3.6, "centre_eV": -2.48, "lower_mark_eV": -3.9, "upper_mark_eV": -1.6}, "N 2p": {"electrons_per_atom": 4.3, "centre_eV": -4.11, "lower_mark_eV": -4.9, "upper_mark_eV": -2.4}}, "states_at_the_fermi_level_per_eV_per_atom": 0.77, "mean_states_per_eV_per_atom_in_ranges_from_the_fermi_level": {"−1.5 to 0 eV": 0.68, "−0.3 to 0 eV": 0.97, "0 to 0.3 eV": 0.44, "0 to 1.5 eV": 0.48}, "shares_at_the_fermi_level_percent": {"Sc 3d": 83, "the rest": 16}, "states_at_the_fermi_level_per_eV_per_atom_of_its_element": {"Sc 3d": 1.06, "Zn 3d": 0.012, "C 2p": 0.03, "N 2p": 0.016}}, "ground_state": {"method": "r²SCAN", "program": "our DFT code", "energy_above_hull_meV_per_atom": 13, "magnetic_order": "ferromagnetic", "kind_of_order_is_decided_in_this_method": false}, "notes_on_the_results": {"notes": ["Within 1.5 eV of the Fermi level the density of states, per eV and atom and averaged over about 0.1 eV, is highest (1.34) at −0.30 eV. It stays above half of that from −0.53 to +0.08 eV. Within 1.5 eV of the Fermi level it is lowest (0.22) at +0.25 eV.", "The remaining notes are on the crystal's structure and ground state.", "The magnetic order is undecided, since the lowest states are too close to rank with confidence. DFT often gives a metal weak moments that the real one lacks, so this one's may not be real."]}, "run_times": {"this_property": ["Our DFT code, r²SCAN single point with density of states (10 atoms, 7×7×7 k-mesh, 13×13×13 k-mesh for the density of states, spin-polarised): 15 s on 16 vCPUs (AMD EPYC)."]}}